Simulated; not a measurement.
{"formula": "Mg2OSe", "space_group": "Pmmn", "property": "point defect", "of": {"defect": "O vacancy"}, "method": {"name": "DD-RSH-CAM supercell at one k-point, with the atoms held where r²SCAN left them after a search in PBEsol, and corrected for its size", "program": "VASP 6.6.1, with our DFT code for the band gap and the permittivities, and pydefect 0.10.1 for the correction", "known_error": "Seven anion vacancies' levels were 0.2 eV from measured ones on average."}, "notes": ["Charges from +2 to 0 were calculated, in a supercell of 64 atoms whose images lie 10.9 Å apart. There, at one mean-value k-point, away from Γ, VASP relaxed six defect structures with PBEsol, and then, with r²SCAN, the best at each charge that the defect held. A relaxation stops, often at its first step in the second functional, once it is predicted to gain under 4 meV more in the first or 8 meV in the second, and that gain is counted. One that runs out of steps may have up to 50 meV left. The size correction (after Kumagai and Oba) uses a static permittivity of 12.6 to 15.2 by axis.", "In our tests on nine oxides of Zn, Cd or main-group metals, DD-RSH-CAM's gap was always wider than the measured one, by 0.7 eV on average. So this gap may be too wide, and levels may lie nearer one edge or both than is given.", "The remaining notes are on the crystal's structure and ground state.", "The gap in r²SCAN is typically 20 to 30% too narrow, by our tests."], "caution": "Some of these results are doubtful; see the notes after them.", "structure": {"origin_choice": 2, "cell": {"a": 3.684, "b": 4.047, "c": 8.092}, "sites": [["Mg", "2a", 0.25, 0.25, 0.1697], ["Mg", "2b", 0.25, 0.75, 0.4538], ["O", "2a", 0.25, 0.25, 0.4237], ["Se", "2a", 0.25, 0.25, 0.8339]], "relaxed_in": "r²SCAN", "starting_structure": "a calculated one from the Alexandria database"}, "values": {"host_band_gap_eV": 4.28, "stable_charges": [2, 1, 0], "further_charges_may_be_stable": true, "transition_levels": [{"charges": "+2/+1", "above_valence_band_eV": 1.59, "below_conduction_band_eV": 2.69}, {"charges": "+1/0", "above_valence_band_eV": 2.15, "below_conduction_band_eV": 2.12}]}, "ground_state": {"method": "r²SCAN", "program": "our DFT code", "energy_above_hull_meV_per_atom": 71, "magnetic_order": "none"}, "notes_on_the_results": {"notes": ["VASP then ran DD-RSH-CAM on three of the defect's structures and on the perfect cell, with the atoms held. Those are the states that were stable in r²SCAN or might become so, and the hybrid hasn't tested any other charge. The valence-band top is the perfect cell's highest level, moved by r²SCAN's step from its k-point to the true top, and the gap of 4.3 eV is DD-RSH-CAM's by our DFT code. DD-RSH-CAM's share of exact exchange falls from 100% at short range to 21% at long range, which is the inverse of the crystal's electronic permittivity, and is half way between at 0.4 Å.", "As the Fermi level rises through the gap, the defect's charge goes from +2 to +1, then 0. (+2/+1) lies 1.59 eV above the valence-band top and 2.69 eV below the conduction-band bottom. (+1/0) lies 2.15 eV above the valence-band top and 2.12 eV below the conduction-band bottom. No negative state was found to be stable in the gap.", "Counting from the valence-band top, the study from r²SCAN's energies, in HSE06's gap of 3.6 eV, has (+2/+1) at 1.11 eV; (+1/0) at 1.85 eV. That puts (+2/+1) 2.46 eV and (+1/0) 1.72 eV below HSE06's conduction-band bottom.", "At a charge of +2, its 5 nearest Mg (at first 2.04 to 2.09 Å away) move by 0.1 to 0.4 Å outwards. At a charge of +1, with one unpaired electron, its 5 nearest Mg (at first 2.04 to 2.09 Å away) move by up to 0.3 Å outwards. At a charge of 0, its 5 nearest Mg (at first 2.04 to 2.09 Å away) move about 0.05 Å outwards.", "No run was made at a negative charge, since the search stops where PBEsol shows no level of the defect's own for more electrons, so such a state isn't ruled out."]}, "run_times": {"this_property": ["Our DFT code, r²SCAN DFPT permittivity and Born charges with their ground state (8 atoms, 72 k-points, 500-point k-mesh for the density and further k-points of its own for the field's response): 94 s on 4 vCPUs (AMD EPYC).", "Our DFT code, RPA@r²SCAN dielectric matrix at one q-point with its ground state (8 atoms, 4 k-points, 1,083 empty bands, 150 eV screening cutoff): 11 s on 16 vCPUs (Intel Xeon).", "Our DFT code, DD-RSH-CAM single point (8 atoms, 75 k-points): 9 s on 16 vCPUs (AMD EPYC 9R45).", "Our DFT code, DD-RSH-CAM's screened stand-in single point with band energies (8 atoms, 75 k-points, bands at 3 k-points): 34 s on 16 vCPUs (Intel Xeon).", "Our DFT code, r²SCAN single point (8 atoms, 72 k-points): 5 s on 4 vCPUs (Intel Xeon 6975P-C).", "Our DFT code, HSE06 single point with band energies (8 atoms, 75 k-points, bands at 3 k-points): 28 s on 16 vCPUs (Intel Xeon).", "Our DFT code, r²SCAN single point with band energies (8 atoms, 160 k-points, bands at 4 k-points): 5 s on 4 vCPUs (AMD EPYC 9R45).", "Our DFT code, r²SCAN DFPT Γ-point phonons, permittivity and Born charges with their ground state (8 atoms, 72 k-points, 500-point k-mesh for the density and further k-points of its own for the field's response): 26 s on 16 vCPUs (AMD EPYC).", "pydefect, finite-size charge corrections, 8 runs: 2 to 3 s each on 4 vCPUs, summing to 17 s.", "Its runs, timed or not, include those on the perfect crystal, and the semilocal search for the defect's structures."]}}